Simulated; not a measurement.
{"formula": "Zr3Fe2Si4", "space_group": "C2/m", "property": "altermagnetism and spin splitting", "method": {"name": "r²SCAN", "program": "dft", "known_error": "Its classing of a given order agreed with a second analysis for all 137 antiferromagnets in our tests, so it is as sure as the calculated order and structure."}, "notes": ["In the calculated order, spins are opposed in half of the Fe–Fe pairs at 2.93 Å and in all at 3.95 Å. The real crystal's pattern can be another.", "The remaining notes are on the crystal's structure and ground state.", "r²SCAN puts the magnetic metals Cr, Fe and Co too low in energy beside many of their compounds, so one that has been made can seem unstable, most of all where that element is among its competing phases.", "r²SCAN can give a metal moments that are too large, or that the real one lacks, and can choose the wrong order."], "caution": "The crystal's structure or ground state is in some doubt; see the notes after the results.", "values": {"is_altermagnet": false, "largest_spin_moment_within_a_sphere_μB": 1.58}, "structure": {"cell": {"a": 9.853, "b": 3.949, "c": 7.617, "beta": 108.64}, "sites": [["Zr", "2a", 0, 0, 0], ["Zr", "4i", 0.3712, 0, 0.3068], ["Fe", "4i", 0.3167, 0, 0.6438], ["Si", "4i", 0.0913, 0, 0.4076], ["Si", "4i", 0.2838, 0, 0.9265]], "relaxed_in": "r²SCAN", "starting_structure": "a calculated one from the Alexandria database"}, "ground_state": {"method": "r²SCAN", "program": "dft", "energy_above_hull_meV_per_atom": 44, "magnetic_order": "antiferromagnetic"}, "notes_on_the_results": {"notes": ["It isn't an altermagnet, since a translation takes one spin's atoms to the other's, which makes the two spins' bands the same at every k-point. None of the orders that were searched is one.", "The remaining notes are on the crystal's structure and ground state.", "In its magnetic order, a distortion strains the crystal by up to 0.2% and shifts atoms by up to 0.02 Å, which is averaged out in the structure that is given."]}}